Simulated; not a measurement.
{"formula": "SrMgGe3", "space_group": "Cmcm", "property": "Bader charges", "method": {"name": "r²SCAN, with Bader's analysis of the density", "program": "our DFT code", "known_error": "In our tests on over 100 crystals, our DFT code's and VASP's mean charges of an element differed by 0.01 e in the median, and by about 0.3 e at most, in perchlorates, where our DFT code's match a calculation with all the electrons."}, "notes": ["Sites are numbered by element in the order of the structure's list, and are given only where an element's atoms differ by 0.05 e or more.", "A Bader charge is not an oxidation state: in a salt it's usually smaller, and in an alloy it also counts how the atoms share the space.", "Our own script averages the atoms' charges, and gives any maximum of the density on a bond between two like atoms of a non-metal or metalloid to those atoms.", "Electrons between the atoms, as in an electride, count as an atom's unless the density has a maximum there."], "values": {"mean_charges_e": {"Sr": 1.38, "Mg": 1.57, "Ge": -0.99}, "charges_of_unlike_sites_e": {"Ge1": -1.0, "Ge2": -0.7, "Ge3": -1.26}, "mean_basin_volumes_Å3": {"Sr": 19.7, "Mg": 7.2, "Ge": 30.1}}, "structure": {"cell": {"a": 4.333, "b": 27.116, "c": 3.993}, "sites": [["Sr", "4c", 0, 0.0809, 0.25], ["Mg", "4c", 0, 0.7948, 0.25], ["Ge", "4c", 0, 0.3633, 0.25], ["Ge", "4c", 0, 0.4736, 0.25], ["Ge", "4c", 0, 0.6947, 0.25]], "relaxed_in": "r²SCAN", "starting_structure": "a calculated one from the Alexandria database"}, "ground_state": {"method": "r²SCAN", "program": "our DFT code", "energy_above_hull_meV_per_atom": 95, "magnetic_order": "none"}, "run_times": {"this_property": ["Our DFT code, r²SCAN single point with Bader charges (10 atoms, 384 k-points): 44 s on 4 vCPUs (Intel Xeon)."]}}